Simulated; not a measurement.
{"formula": "Ca2Pt3CuSn4", "space_group": "P-4m2", "property": "optical response and colour of a metal", "method": {"name": "r²SCAN", "program": "dft", "known_error": "In our tests on 21 metals, its reflectance near 633 nm missed the measured one by 4 percentage points in the median, but by 19 to 28 in copper, TiN and AuAl₂, and in an earlier test by 38 in VN."}, "notes": ["The spectrum is that of independent particles, without local fields or spin–orbit coupling. The free electrons' damping isn't calculated, but taken as 0.1 eV. The transitions between bands are smeared by 0.1 eV, and their lifetimes, which would smooth peaks and dips, are left out.", "A reflectance is a flat surface's at normal incidence, and the colour is that of its mirror reflection in daylight. They and ε are means over polarisations. The film is free-standing and has that mean ε, and the sunlight is AM1.5G. The sphere is far smaller than the wavelength, and a value for a range is a mean over photon energy.", "The lowest plasmon is taken as the first energy at which ε₁ rises through zero with an ε₂ under 2, or under 5 if that zero is sharp. The strongest peak of energy loss can lie far higher. Over 8 eV ε₁ often grazes zero, so the plasmon can be many eV wide, and another zero could have counted. Its energy hasn't been tested against measurement."], "values": {"unscreened_plasma_energy_of_free_electrons_eV": 4.86, "least_unscreened_plasma_energy_over_polarisations_eV": 3.39, "polarisation_of_plasmon_and_onset": "across c", "lowest_plasmon_eV": 12.65, "interband_onset_eV": null, "reflectance_percent": {"450 nm": 47, "550 nm": 60, "633 nm": 63, "650 nm": 63}, "permittivity_at_633_nm": {"ε1": -8.5, "ε2": 13}, "interband_ε2": {"0.5 eV": 72, "0.75 eV": 41, "1 eV": 26, "1.25 eV": 20, "1.5 eV": 18, "2 eV": 13, "3 eV": 6.6, "5 eV": 7.1}, "plasmonic_quality_−ε1/ε2_at_633_nm": 0.64, "colour_CIELAB": {"L*": 81, "a*": -1, "b*": 13, "C*": 13}, "sunlight_absorbed_by_an_opaque_piece_percent": 36, "daylight_through_a_10_nm_film_percent": 38, "width_of_hyperbolic_range_eV": 0.0, "absorption_of_a_small_sphere_in_water_um2_per_um3": {"400 to 700 nm": 29, "700 to 1350 nm": 5.8}, "mean_interband_ε2_from_800_to_2500_nm": 32}, "structure": {"cell": {"a": 4.522, "c": 10.795}, "sites": [["Ca", "2g", 0, 0.5, 0.2398], ["Pt", "1a", 0, 0, 0], ["Pt", "2g", 0, 0.5, 0.6324], ["Cu", "1b", 0.5, 0.5, 0], ["Sn", "1c", 0.5, 0.5, 0.5], ["Sn", "1d", 0, 0, 0.5], ["Sn", "2g", 0, 0.5, 0.8744]], "relaxed_in": "r²SCAN", "starting_structure": "a calculated one from the Alexandria database"}, "ground_state": {"method": "r²SCAN", "program": "dft", "energy_above_hull_meV_per_atom": 64, "magnetic_order": "none"}, "notes_on_the_results": {"notes": ["The free electrons' plasma energy is 4.86 eV (5.5 across c and 3.4 along c). The plasmon is given for light polarised across c, where the crystal conducts best. That polarisation's ε₁ first rises through zero at 3.42 eV, but with an ε₂ of 6.9 that is too damped to count as a plasmon. The lowest zero that is sharp, or has little loss, is the plasmon at 12.65 eV. By axis, the lowest plasmons are: none under 8 eV (a zero at 3.42 eV is too damped) across c and 2.92 eV (a zero at 0.17 eV is too damped) along c.", "For light polarised across c, the ε₂ of the transitions between bands is already over 1 at 0.3 eV, the lowest energy that is looked at, so no onset is given. A clear window, in which it stays under 1 just above the plasmon, is looked for only where the plasmon lies under 5 eV.", "At 633 nm, by axis, ε is −6.8 + 14i across c and −12 + 12i along c. Depending on the polarisation, it reflects 60% across c and 70% along c, a contrast of 10 points.", "Between 0.5 and 5 eV, a small sphere of it in water absorbs with its most prominent peak at 2.76 eV, where its cross-section for each volume is 50 μm² per μm³ and ε is −2.7 + 3.5i for the polarisation that absorbs most. The sphere's plasmon needs ε₁ near −3.5 and a small ε₂.", "From 4.13 eV to 5.34 eV, ε₁ is negative for one polarisation and positive for another, and that is the widest of several such stretches. But to count as hyperbolic it has to be larger in size than ε₂ in both, and no such range is 0.05 eV wide. Within that stretch it comes nearest at 5.02 eV, where ε is 0.88 + 7.1i across c and −0.91 + 7.4i along c."]}, "run_times": {"this_property": ["r²SCAN single point with independent-particle optics (10 atoms, 256 k-points, 128-point k-mesh for the optics, 166 bands, k·p interpolation between the k-points): 2.3 min on 4 vCPUs (AMD EPYC)."]}}